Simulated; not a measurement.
{"formula": "Y2Ti4Cu3N3", "space_group": "C2/c", "property": "electric field gradients and quadrupole couplings", "method": {"name": "r²SCAN", "program": "dft", "known_error": "In our tests on 74 crystals, 83 quadrupole couplings of various elements lay typically 10% from the measured ones, and within 25% four times in five, though small ones can be far off."}, "notes": ["The gradients are for atoms at rest. Vzz is the tensor's principal value of largest size. A coupling is the size of eQVzz/h, for the isotope's tabulated quadrupole moment Q (Stone, IAEA, INDC(NDS)-0833, 2021). A site's number counts its element's sites in the structure's order."], "caution": "Some of these results are doubtful; see the notes after them.", "structure": {"cell": {"a": 9.253, "b": 5.362, "c": 13.656, "beta": 103.15}, "sites": [["Y", "8f", 0.0415, 0.0818, 0.8796], ["Ti", "8f", 0.1098, 0.4093, 0.081], ["Ti", "8f", 0.2266, 0.4194, 0.4189], ["Cu", "4e", 0, 0.4245, 0.25], ["Cu", "8f", 0.2463, 0.1625, 0.2506], ["N", "4c", 0.25, 0.25, 0], ["N", "8f", 0.0867, 0.2603, 0.5]], "relaxed_in": "r²SCAN", "starting_structure": "a calculated one from the Open Quantum Materials Database"}, "values": {"sites": {"Y": {"Vzz_1e21_V_per_m2": 3.56, "asymmetry": 0.25}, "Ti1": {"Vzz_1e21_V_per_m2": -1.05, "asymmetry": 0.39, "isotope": "49Ti", "quadrupole_coupling_size_MHz": 6.27, "highest_NQR_line_MHz": 1.32}, "Ti2": {"Vzz_1e21_V_per_m2": -1.14, "asymmetry": 0.26, "isotope": "49Ti", "quadrupole_coupling_size_MHz": 6.78, "highest_NQR_line_MHz": 1.44}, "Cu1": {"Vzz_1e21_V_per_m2": 1.26, "asymmetry": 0.77, "Vzz_axis": "along b", "isotope": "63Cu", "quadrupole_coupling_size_MHz": 6.71, "highest_NQR_line_MHz": 3.67}, "Cu2": {"Vzz_1e21_V_per_m2": -1.47, "asymmetry": 0.58, "Vzz_axis": "at 30° to its shortest bond (to Cu)", "isotope": "63Cu", "quadrupole_coupling_size_MHz": 7.81, "highest_NQR_line_MHz": 4.11}, "N1": {"Vzz_1e21_V_per_m2": 0.43, "asymmetry": 0.35, "isotope": "14N", "quadrupole_coupling_size_MHz": 0.212, "highest_NQR_line_MHz": 0.178}, "N2": {"Vzz_1e21_V_per_m2": -0.5, "asymmetry": 0.26, "isotope": "14N", "quadrupole_coupling_size_MHz": 0.246, "highest_NQR_line_MHz": 0.2}}}, "ground_state": {"method": "r²SCAN", "program": "dft", "energy_above_hull_meV_per_atom": 71, "magnetic_order": "none"}, "notes_on_the_results": {"notes": ["At Cu1, a coarser mesh of k-points changes the gradient by 10%.", "At Cu2, a coarser mesh of k-points changes the gradient by 10%.", "By Löwdin's projections, Cu1's d orbitals hold 9.68 electrons, and dxy + dx²−y² − (dxz + dyz)/2 − dz² is −0.02, with z along the axis of Vzz; Cu2's d orbitals hold 9.68 electrons, and dxy + dx²−y² − (dxz + dyz)/2 − dz² is −0.02, with z along the axis of Vzz. These counts move charge from anions to cations, so they compare only between sites with like neighbours, and to about 0.03 electron. A positive imbalance makes Vzz more positive, but uneven p orbitals, which aren't counted, often outweigh it.", "At Y, Ti1, Ti2, N1 and N2, a coarser mesh of k-points may change the gradient by up to a quarter, or by 0.04 × 10²¹ V/m² where it is small."]}, "run_times": {"this_property": ["r²SCAN single point with electric field gradients, 2 runs (24 atoms): 50 s (300 k-points) and 81 s (576 k-points) on 16 vCPUs (Intel Xeon).", "r²SCAN single point (24 atoms, 300 k-points): 35 s on 16 vCPUs (AMD EPYC).", "Together these used 44 vCPU-minutes."]}}